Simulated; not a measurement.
{"formula": "MoNiP", "space_group": "P-62m", "property": "Bader charges", "method": {"name": "r²SCAN, with Bader's analysis of the density", "program": "our DFT code", "known_error": "In our tests on over 100 crystals, our DFT code's and VASP's mean charges of an element differed by 0.01 e in the median, and by about 0.3 e at most, in perchlorates, where our DFT code's match a calculation with all the electrons."}, "notes": ["Sites are numbered by element in the order of the structure's list, and are given only where an element's atoms differ by 0.05 e or more.", "A Bader charge is not an oxidation state: in a salt it's usually smaller, and in an alloy it also counts how the atoms share the space.", "Our own script averages the atoms' charges, and gives any maximum of the density on a bond between two like atoms of a non-metal or metalloid to those atoms.", "Electrons between the atoms, as in an electride, count as an atom's unless the density has a maximum there."], "caution": "The crystal's structure or ground state is in some doubt; see the notes after the results.", "values": {"mean_charges_e": {"Mo": 0.81, "Ni": -0.01, "P": -0.8}, "charges_of_unlike_sites_e": {"P1": -0.68, "P2": -0.85}, "mean_basin_volumes_Å3": {"Mo": 13.1, "Ni": 10.0, "P": 13.3}}, "structure": {"cell": {"a": 5.809, "c": 3.735}, "sites": [["Mo", "3f", 0.4141, 0, 0], ["Ni", "3g", 0.7492, 0, 0.5], ["P", "1a", 0, 0, 0], ["P", "2d", "1/3", "2/3", 0.5]], "relaxed_in": "r²SCAN", "starting_structure": "a measured one from the Crystallography Open Database"}, "ground_state": {"method": "r²SCAN", "program": "our DFT code", "energy_above_hull_meV_per_atom": 0, "magnetic_order": "none"}, "notes_on_the_results": {"notes": ["The remaining notes are on the crystal's structure and ground state.", "Learned potentials relaxed some other structures of this formula and put them higher, and DFT didn't calculate them, so one may still be lower."]}, "run_times": {"this_property": ["Our DFT code, r²SCAN single point with Bader charges (9 atoms, 1,053 k-points): 20 s on 4 vCPUs (AMD EPYC)."]}}